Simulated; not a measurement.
{"formula": "BaFe2Nb2(PO4)6", "space_group": "P2_1/c", "property": "magnetic ground state among collinear orders", "method": {"name": "r²SCAN+U (U = 2.5 eV on Fe)", "program": "dft", "known_error": "On oxides and halides with a U in our tests, it told rightly whether a magnet has a net moment or is an antiferromagnet in 158 of 184, missed measured ordered moments by 0.3 μB on average, and gave an order to 10 of 11 that really have none. Its competing phases and elements may have used any of our builds. Put on one zero, their energies agreed within 0.13 meV per atom in nine of ten, but about one magnetic run in fifty ended in another state."}, "notes": ["The moments are spins alone, and a site's is that within a sphere whose radius is about 0.4 of its atom's shortest bond.", "A label such as O1 counts that element's sites, in the structure's order.", "In our tests on oxides, the gap in r²SCAN with a U missed measured ones by 0.5 eV on average, and was about as often too wide as too narrow."], "caution": "Some of these results are doubtful; see the notes after them.", "values": {"magnetic_order": "antiferromagnetic", "kind_of_order_is_decided_in_this_method": true, "net_moment_μB_per_formula_unit": 0.0, "site_moments_μB": {"Fe": [4.07, -4.07], "O1": [0.06, -0.06], "O2": [0.05, -0.05], "O3": [0.07, -0.07], "O4": [0.07, -0.07], "O5": [0.04, -0.04], "O7": [0.07, -0.07]}, "list_of_orders": [{"order": "spins opposed in none of the Fe–Fe pairs at 4.87 Å, all at 5.82 Å and none at 9.75 Å", "energy_meV_per_magnetic_atom": -13.6}, {"order": "the ground state's order (spins opposed in none of the Fe–Fe pairs at 4.87 Å, all at 5.82 Å and all at 9.75 Å)", "energy_meV_per_magnetic_atom": -13.5}, {"order": "spins opposed in all of the Fe–Fe pairs at 4.87 Å, none at 5.82 Å and all at 9.75 Å", "energy_meV_per_magnetic_atom": -13.3}, {"order": "spins opposed in all of the Fe–Fe pairs at 4.87 Å, none at 5.82 Å and none at 9.75 Å", "energy_meV_per_magnetic_atom": -13.2}, {"order": "parallel spins", "energy_meV_per_magnetic_atom": 0}]}, "structure": {"cell": {"a": 12.521, "b": 8.512, "c": 9.21, "beta": 95.4}, "sites": [["Ba", "2a", 0, 0, 0], ["Fe", "4e", 0.1483, 0.0009, 0.6908], ["Nb", "4e", 0.3521, 0.5009, 0.7861], ["P", "4e", 0.1063, 0.1465, 0.3551], ["P", "4e", 0.2426, 0.7172, 0.4952], ["P", "4e", 0.3895, 0.1387, 0.634], ["O", "4e", 0.0058, 0.0647, 0.286], ["O", "4e", 0.1072, 0.18, 0.8159], ["O", "4e", 0.1169, 0.1358, 0.5204], ["O", "4e", 0.1608, 0.6935, 0.0752], ["O", "4e", 0.1833, 0.6033, 0.3908], ["O", "4e", 0.2016, 0.0651, 0.2855], ["O", "4e", 0.3031, 0.0471, 0.698], ["O", "4e", 0.317, 0.6239, 0.611], ["O", "4e", 0.3173, 0.6756, 0.9159], ["O", "4e", 0.3846, 0.128, 0.4671], ["O", "4e", 0.3857, 0.1848, 0.1733], ["O", "4e", 0.5, 0.0756, 0.6976]], "relaxed_in": "r²SCAN+U (U = 2.5 eV on Fe)", "starting_structure": "a calculated one from the Materials Project"}, "ground_state": {"method": "r²SCAN+U", "program": "dft", "energy_above_hull_meV_per_atom": 0}, "notes_on_the_results": {"notes": ["By their coarse meshes of k-points, the list's energies can be several meV off.", "Spins are parallel out to 4.87 Å, and opposed in all of the Fe–Fe pairs at 5.82 Å and in all at 6.26 Å. The spins form alternating (010) layers, 4.3 Å apart.", "This is the lowest state found from 13 collinear starts. The list's distances and energies, per Fe, are from rougher runs with fewer k-points, on the structure relaxed from parallel spins. With the full k-points, and relaxed only where that promised a gain, this state lies 13.5 meV per Fe below parallel spins. Relaxing this order promised next to no gain, so its structure is the one to which the parallel start relaxed. The order that is lowest in the list has no final run to set against this one, so the pattern of the opposed spins is in doubt. The list leaves out further states, from −7.2 up."]}}